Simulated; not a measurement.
{"formula": "La4AsS3", "space_group": "Pm-3m", "property": "electric field gradients and quadrupole couplings", "method": {"name": "r²SCAN+rVV10", "program": "dft", "known_error": "In our tests on 74 crystals, 83 quadrupole couplings of various elements lay typically 10% from the measured ones, and within 25% four times in five, though small ones can be far off."}, "notes": ["The gradients are for atoms at rest. Vzz is the tensor's principal value of largest size. A coupling is the size of eQVzz/h, for the isotope's tabulated quadrupole moment Q (Stone, IAEA, INDC(NDS)-0833, 2021). A site's number counts its element's sites in the structure's order."], "caution": "Some of these results are doubtful; see the notes after them.", "structure": {"cell": {"a": 5.95}, "sites": [["La", "1a", 0, 0, 0], ["La", "3c", 0, 0.5, 0.5], ["As", "1b", 0.5, 0.5, 0.5], ["S", "3d", 0.5, 0, 0]], "relaxed_in": "r²SCAN+rVV10", "starting_structure": "a calculated one from the Alexandria database"}, "values": {"sites": {"La1": {"Vzz_1e21_V_per_m2": 0.0}, "La2": {"Vzz_1e21_V_per_m2": -8.8, "asymmetry": 0.0, "Vzz_axis": "along ⟨100⟩ (towards a neighbouring As)", "isotope": "139La", "quadrupole_coupling_size_MHz": 43.8, "highest_NQR_line_MHz": 9.39}, "As": {"Vzz_1e21_V_per_m2": 0.0}, "S": {"Vzz_1e21_V_per_m2": 0.53, "asymmetry": 0.0, "isotope": "33S", "quadrupole_coupling_size_MHz": 0.892, "highest_NQR_line_MHz": 0.446}}}, "ground_state": {"method": "r²SCAN+rVV10", "program": "dft", "energy_above_hull_meV_per_atom": 2, "magnetic_order": "none"}, "notes_on_the_results": {"notes": ["At S, a coarser mesh of k-points may change the gradient by up to a quarter, or by 0.04 × 10²¹ V/m² where it is small."]}, "run_times": {"this_property": ["r²SCAN+rVV10 single point with electric field gradients (8 atoms, 2,048 k-points): 11 s on 16 vCPUs (AMD EPYC).", "r²SCAN+rVV10 single point with electric field gradients (8 atoms, 11×11×11 k-mesh): 20 s on 4 vCPUs (AMD EPYC).", "Together these used 4.3 vCPU-minutes."]}}